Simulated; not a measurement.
{"formula": "Cs2SrCdSb2", "space_group": "Pmc2_1", "property": "electric field gradients and quadrupole couplings", "method": {"name": "r²SCAN+rVV10", "program": "dft", "known_error": "In our tests on 74 crystals, 83 quadrupole couplings of various elements lay typically 10% from the measured ones, and within 25% four times in five, though small ones can be far off."}, "notes": ["The gradients are for atoms at rest. Vzz is the tensor's principal value of largest size. A coupling is the size of eQVzz/h, for the isotope's tabulated quadrupole moment Q (Stone, IAEA, INDC(NDS)-0833, 2021). A site's number counts its element's sites in the structure's order.", "Spin–orbit coupling is left out, which can move the gradients at and beside Sb. In our tests it moved some heavy elements' by next to nothing, and Bi's in Bi₂Se₃ by over half.", "The remaining notes are on the crystal's structure and ground state.", "Without spin–orbit coupling, a narrow gap in r²SCAN+rVV10 of a compound of Sb, Te, Hg or Tl can be too wide as well as too narrow.", "With spin–orbit coupling a gap in r²SCAN+rVV10 is usually too narrow, so it needn't be nearer the real one than the gap without."], "caution": "Some of these results are doubtful; see the notes after them.", "values": {"sites": {"Cs1": {"Vzz_1e21_V_per_m2": -7.31, "asymmetry": 0.94, "isotope": "133Cs", "quadrupole_coupling_size_MHz": 0.606, "highest_NQR_line_MHz": 0.118}, "Cs2": {"Vzz_1e21_V_per_m2": 9.92, "asymmetry": 0.53, "isotope": "133Cs", "quadrupole_coupling_size_MHz": 0.823, "highest_NQR_line_MHz": 0.171}, "Sr": {"Vzz_1e21_V_per_m2": 1.76, "asymmetry": 0.27, "isotope": "87Sr", "quadrupole_coupling_size_MHz": 13.0, "highest_NQR_line_MHz": 2.15}, "Cd": {"Vzz_1e21_V_per_m2": -3.96, "asymmetry": 0.86}, "Sb1": {"Vzz_1e21_V_per_m2": -19.0, "asymmetry": 0.88, "Vzz_axis": "at 89° to its shortest bond (to Cd)", "isotope": "121Sb", "quadrupole_coupling_size_MHz": 249, "highest_NQR_line_MHz": 67.2}, "Sb2": {"Vzz_1e21_V_per_m2": 19.5, "asymmetry": 0.84, "Vzz_axis": "at 32° to its shortest bond (to Cd)", "isotope": "121Sb", "quadrupole_coupling_size_MHz": 255, "highest_NQR_line_MHz": 69.3}}}, "structure": {"cell": {"a": 5.084, "b": 10.579, "c": 8.264}, "sites": [["Cs", "2a", 0, 0.1597, 0], ["Cs", "2b", 0.5, 0.075, 0.3123], ["Sr", "2a", 0, 0.4639, 0.3233], ["Cd", "2b", 0.5, 0.3366, 0.6733], ["Sb", "2a", 0, 0.2138, 0.5735], ["Sb", "2b", 0.5, 0.3997, 0.0405]], "relaxed_in": "r²SCAN+rVV10", "starting_structure": "a calculated one, made by putting other elements into a structure from the Materials Project or the Crystallography Open Database and relaxing it with the learned potential PET-OMat"}, "ground_state": {"method": "r²SCAN+rVV10", "program": "dft", "energy_above_hull_meV_per_atom": 1, "magnetic_order": "none"}, "notes_on_the_results": {"notes": ["By Löwdin's projections, Sb1's p orbital along the axis of Vzz holds 1.43 electrons, and the two across it 1.32 each on average; Sb2's p orbital along the axis of Vzz holds 1.30 electrons, and the two across it 1.39 each on average. These counts move charge from anions to cations, so they compare only between sites with like neighbours, and to about 0.03 electron. In our tests an imbalance of under 0.2 electron followed the gradient poorly.", "Where the asymmetry is near 1, Vzz's sign and axis say little."]}, "run_times": {"this_property": ["r²SCAN+rVV10 single point with electric field gradients (12 atoms, 96 k-points): 45 s on 4 vCPUs (Intel Xeon).", "r²SCAN+rVV10 single point (12 atoms, 96 k-points): 59 s on 4 vCPUs (Intel Xeon).", "Together these used 6.9 vCPU-minutes."]}}